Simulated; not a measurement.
{"formula": "ZrCuAu2", "space_group": "Pmmn", "property": "relaxed structure and formation energy", "method": {"name": "r²SCAN", "program": "our DFT code", "known_error": "On alloys and other crystals with few anions or none in our tests, it missed measured formation enthalpies by 0.05 eV per atom and volumes by 1.5% on average. Its competing phases and elements may have used any of our builds. Put on one zero, their energies agreed within 0.13 meV per atom in nine of ten, but about one magnetic run in fifty ended in another state."}, "notes": ["A learned potential took the relaxation's first steps, and DFT finished it. No distortion of lower symmetry was looked for, except any that an order of spins or orbitals brings, so the crystal may be unstable against one.", "The values with spin–orbit coupling rest on a further run, with no atom moved. All the others leave it out. In our tests on six compounds, our DFT code and VASP differed by 0.01 eV per atom on average in the coupling's effect on the formation energy.", "The hull is built from a list of measured and predicted phases of these elements, in the same method. Most of those were relaxed by a learned potential and then loosely by DFT, which in a few left the potential's cell as it was.", "In our tests the cohesive energies of 22 transition metals missed by 0.4 eV per atom on average, and a compound carries its elements' errors in proportion.", "The states at the Fermi level are averaged over about 0.1 eV.", "The formation energy is relative to ω-Zr (lower in r²SCAN than its usual form), fcc Cu and fcc Au.", "Our list of phases has no other structure of this formula, so none was compared."], "structure": {"origin_choice": 2, "cell": {"a": 4.728, "b": 6.088, "c": 4.744}, "sites": [["Zr", "2a", 0.25, 0.25, 0.1636], ["Cu", "2b", 0.25, 0.75, 0.1809], ["Au", "4e", 0.25, 0.5089, 0.6772]], "relaxed_in": "r²SCAN", "before_relaxation": {"source": "a calculated one from the Alexandria database", "space_group": "Pmmn", "origin_choice": 2, "cell": {"a": 4.783, "b": 6.125, "c": 4.8}, "sites": [["Zr", "2a", 0.25, 0.25, 0.1643], ["Cu", "2b", 0.25, 0.75, 0.1793], ["Au", "4e", 0.25, 0.5087, 0.6778]]}}, "values": {"formation_energy_eV_per_atom": -0.439, "energy_above_hull_meV_per_atom": 46, "cohesive_energy_eV_per_atom": 4.55, "band_gap_eV": 0.0, "states_at_fermi_level_per_eV_per_atom": 0.45, "unenhanced_sommerfeld_coefficient_mJ_per_K2_per_mol_of_atoms": 1.06, "density_g_per_cm3": 13.35, "volume_Å3_per_atom": 17.07, "magnetic_order": "none", "formation_energy_with_spin_orbit_eV_per_atom": -0.467, "band_gap_with_spin_orbit_eV": 0.0, "states_at_fermi_level_with_spin_orbit_per_eV_per_atom": 0.41, "dimensions_of_bonding": 3, "is_polar": false, "nearest_neighbours_Å": {"Cu–Au": 2.77, "Zr–Au": 2.79}, "neighbours": {"Zr": "8 Au (2 at 2.79, 4 at 2.88 and 2 at 2.90 Å) and 4 Cu (2 at 2.87 and 2 at 3.04 Å) [anticuboctahedron]", "Cu": "8 Au (2 at 2.77, 2 at 2.80 and 4 at 2.92 Å) and 4 Zr (2 at 2.87 and 2 at 3.04 Å) [anticuboctahedron]", "Au": "4 Cu (1 at 2.77, 1 at 2.80 and 2 at 2.92 Å), 4 Zr (1 at 2.79, 2 at 2.88 and 1 at 2.90 Å) and 4 Au (2 at 2.90, 1 at 2.94 and 1 at 3.15 Å) [anticuboctahedron]"}, "lowest_mixture_of_other_formulas": [{"formula": "ZrAu2", "space_group": "I4/mmm", "share_of_atoms": 0.375, "formation_energy_eV_per_atom": -0.637, "structure_is_from": "the Materials Project"}, {"formula": "ZrCu4Au", "space_group": "F-43m", "share_of_atoms": 0.375, "formation_energy_eV_per_atom": -0.29, "structure_is_by_analogy": true}, {"formula": "ZrAu3", "space_group": "Pmmn", "share_of_atoms": 0.25, "formation_energy_eV_per_atom": -0.548, "structure_is_from": "the Materials Project"}], "energy_above_that_mixture_meV_per_atom": 46}, "notes_on_the_results": {"notes": ["No lower state came from starting with parallel or opposed spins."]}, "run_times": {"relaxation_and_ground_state": ["The learned potential PET-MAD, first guess at the structure, which DFT may not use (8 atoms): 10 s on 4 vCPUs (AMD EPYC).", "Our DFT code, r²SCAN single point, 9 runs (8 atoms): from 10 s (72 k-points, spin-polarised) to 24 s (240 k-points, spin-polarised, light settings) on 4 vCPUs (AMD EPYC), summing to 2.3 min.", "Our DFT code, r²SCAN single point, 4 runs (16 atoms, spin-polarised, light settings): from 10 s to 18 s (both of those: 120 k-points) on 16 vCPUs (AMD EPYC), summing to 60 s.", "Our DFT code, r²SCAN relaxation (8 atoms, 256 k-points, 6 steps): 11 s on 16 vCPUs (AMD EPYC).", "Our DFT code, r²SCAN single point with band energies (8 atoms, 350 k-points, bands at 290 k-points): 10 s on 16 vCPUs (AMD EPYC).", "Our DFT code, r²SCAN single point with density of states (8 atoms, 180 k-points, 1,440-point k-mesh for the density of states): 10 s on 16 vCPUs (AMD EPYC).", "Our DFT code, r²SCAN+SOC single point with density of states (8 atoms, 180 k-points, 1,440-point k-mesh for the density of states): 29 s on 16 vCPUs (AMD EPYC).", "Together these used 42 vCPU-minutes."]}}